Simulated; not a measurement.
{"formula": "Cs3Ba2NpS6", "space_group": "C2/m", "property": "refractive index and optical absorption", "method": {"name": "r²SCAN+rVV10 by independent particles, moved to HSE06's gap, without excitons, local fields, phonons or spin–orbit coupling", "program": "dft", "known_error": "We have no test on magnets, and in our tests on 54 other crystals with direct gaps over 1.2 eV, it missed the refractive index measured below the gap by 3% on average."}, "notes": ["Spin–orbit coupling, which is left out, splits a partly filled f shell, and may change the gap and this spectrum markedly.", "The onsets share the error of HSE06's gap. We have no test on such magnets, and in our tests on four magnetic dioxides of actinides HSE06 missed the measured gap by 0.3 eV on average.", "The remaining notes are on the crystal's structure and ground state.", "A partly filled 5f shell has several states in r²SCAN, and a calculation can end in one that is up to 0.1 eV per atom above the lowest, with another gap and another ranking of the magnetic orders.", "The ground state's moments on neptunium are the spins alone, without the orbital moments that spin–orbit coupling brings. The real moments on neptunium, and their order, may be quite different, or they may vanish.", "r²SCAN puts the filled 5f levels of neptunium too high and the empty ones too low, so the real gap may be much wider than r²SCAN's.", "r²SCAN+rVV10 can choose the wrong magnetic order, or give one to a crystal that really has none."], "caution": "Some of these results are doubtful; see the notes after them.", "values": {"refractive_index_at_long_wavelengths": 2.11, "electronic_permittivity": 4.46, "refractive_index_at_589_nm": 2.28, "refractive_index_at_589_nm_by_polarisation": {"nearly perpendicular to the ab plane": 2.22, "along b": 2.3, "at 4° from a": 2.32}, "birefringence_at_long_wavelengths": 0.057, "birefringence_at_589_nm": 0.098, "abbe_number": null, "onset_of_direct_absorption_at_1_per_μm_eV": 2.39, "onset_above_band_gap_eV": 0.41, "onset_of_direct_absorption_at_10_per_μm_eV": 2.88, "direct_absorption_at_589_nm_per_μm": 0.56, "efficiency_of_an_ideal_solar_cell_0.5_μm_thick_by_direct_absorption_percent": 12.9}, "structure": {"cell": {"a": 7.662, "b": 13.204, "c": 8.337, "beta": 107.69}, "sites": [["Cs", "2a", 0, 0, 0], ["Cs", "4g", 0, 0.3243, 0], ["Ba", "4h", 0, 0.1656, 0.5], ["Np", "2d", 0, 0.5, 0.5], ["S", "4i", 0.2821, 0, 0.6955], ["S", "8j", 0.206, 0.3574, 0.6904]], "relaxed_in": "r²SCAN+rVV10", "starting_structure": "a calculated one from the Alexandria database"}, "ground_state": {"method": "r²SCAN+rVV10", "program": "dft", "energy_above_hull_meV_per_atom": 4, "magnetic_order": "antiferromagnetic", "kind_of_order_is_decided_in_this_method": false}, "notes_on_the_results": {"notes": ["Every transition is moved up by 1.18 eV, which makes the least direct gap 1.99 eV, as in HSE06. That is also its band gap, to within 0.02 eV. The spectrum's run in the DFT code moved the transitions up by 1.00 eV, and our own script moved them from there to HSE06's direct gap, keeping their dipoles and finding the change in ε₁ by the Kramers–Kronig relation.", "The transition across r²SCAN+rVV10's least direct gap is forbidden or nearly so: its Kane energy 2|p|²/m is under 0.01 eV. The first transition at that point whose mean Kane energy is 1 eV or more lies 2.66 eV higher.", "Direct absorption that is under 1 per μm, but can still matter in a thick piece, begins at the least direct gap of 1.99 eV.", "Some polarisation reaches 1 per μm at 2.10 eV, but from 2.16 to 2.38 eV none does, and only at 2.42 eV do they all. The first polarisation lies nearly perpendicular to the bc plane and the last along b, 90° apart. In between, the strongest absorption falls back to 0.05 per μm, at 2.30 eV.", "Up to 9 eV, the mean ε₂, smoothed by 0.1 eV, has 5 peaks, of which the lowest in energy and the most prominent are 2.1 at 3.0 eV, 4.0 at 4.3 eV, 3.5 at 4.7 eV and 5.5 at 8.1 eV.", "Light of 589 nm lies above the direct gap, so the index there is the real part of a complex one, which we haven't tested and which can change fast with the wavelength. The mean index rises by 0.2617 from 656 to 486 nm, for an Abbe number of 4.9, which doesn't count, since the crystal absorbs at or near those wavelengths.", "The mean indices, the absorption, its onsets and the efficiency are from n and k averaged over the three principal polarisations, whose permittivities are the eigenvalues of the complex tensor. The electronic permittivity is the mean of those eigenvalues in the static limit, and so needn't be the mean index squared. At 589 nm the three polarisations have indices of 2.22, 2.30 and 2.32, and coefficients 4πk/λ of 0.33, 0.36 and 1.0 per μm. The onsets that are given for single polarisations are for linear ones, which needn't be these. Where the polarisations differ much, a real film or powder can be far from their mean, depending on its grains' size and orientation.", "Sunlight (AM1.5G) offers 15.1 mA/cm² above the band gap of 1.98 eV, of which a film 500 nm thick on a mirror, with no reflection at its front, absorbs 8.4. With only the radiative loss of a perfect absorber with that gap, a film's efficiency would be 12.9%. That is as uncertain as the absorption near the edge.", "The shift exceeds the gap that it corrects, so the strength of the absorption near the edge is uncertain. Where that absorption is strong, the index is uncertain too, even at long wavelengths. In a magnet one shift for all transitions is crude, and those within an ion's own shell, which colour many such crystals, are missing. With Np, spin–orbit coupling could lower the edge by anything from almost nothing to about 1.2 eV, and no value from this spectrum is corrected for that. If p, d or f levels of Np form a band edge, spin–orbit coupling mixes them, which can brighten a weak or forbidden transition, though not one that parity forbids, and can shrink the spread between polarisations. r²SCAN+rVV10 misplaces the f levels of Np, so the transitions from or to them are unreliable.", "A weaker band lies below the main absorption, and the onset at 1 per μm may be either's.", "The HSE06 gap to which the spectrum is moved is itself unsure. Another state of the electrons lies only 0.5 meV per atom above the one that is taken, and has a gap of about 1.8 eV, so the shift hangs on a very small difference in energy.", "The remaining notes are on the crystal's structure and ground state.", "The magnetic order is undecided, since the lowest states are too close to rank with confidence. The spins lie 7.6 Å or more apart and hardly couple, so they would be paramagnetic at all but the lowest temperatures.", "The gap depends on the order: in r²SCAN+rVV10 and on the same k-points, another state, with a net moment of 2.0 μB per formula unit, has a gap that is 0.13 eV narrower."]}, "run_times": {"this_property": ["HSE06 single point with band energies, 3 runs (24 atoms, 8 k-points, bands at 3 k-points, spin-polarised): 8.5 to 24 min each on 32 vCPUs, summing to 44 min.", "PBEsol+U single point, 2 runs (24 atoms, 4 k-points, spin-polarised): 29 to 90 s each on 4 vCPUs (Intel Xeon).", "PBEsol+U search for the lowest filling of the orbitals (24 atoms, 4 k-points, spin-polarised, light settings): 9.9 min on 4 vCPUs (Intel Xeon).", "r²SCAN+rVV10 single point with independent-particle optics, 2 runs (24 atoms, 60 k-points, spin-polarised): 86 s (1 k-point for the optics, 84 empty bands) and 63 min (182 empty bands, k·p interpolation between the k-points) on 16 vCPUs (AMD EPYC).", "Together these used 42 vCPU-hours.", "Of these, the runs added for an absorption spectrum (methods run: r²SCAN+rVV10) used 17 vCPU-hours.", "A calculation may also rest on runs that weren't added for it."]}}